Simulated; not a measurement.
{"formula": "ScTi2AlN", "space_group": "P4/mmm", "property": "plasma frequency and Fermi velocity", "method": {"name": "r²SCAN", "program": "The DFT code and BoltzTraP2 26.3.1", "known_error": "In our tests on 28 metals, its plasma frequencies missed the measured ones by 13% in the median and were mostly too high, most of all in the magnets Fe and FeSn, at 1.7 and 2.6 times the measured."}, "notes": ["BoltzTraP2 interpolated the bands from 252 irreducible k-points. The sums over the Fermi surface are at 300 K, without spin–orbit coupling. The plasma frequency is Drude's, unscreened. All electrons are taken to have one mean free path λ, which isn't calculated. Correlations that make electrons heavier are left out."], "values": {"plasma_frequency_eV": 3.52, "rms_fermi_velocity_1e5_m_per_s": 2.98, "resistivity_times_mean_free_path_1e-16_ohm_m2": 12.7, "lowest_plasma_frequency_eV": 3.33, "highest_plasma_frequency_eV": 3.88, "resistivity_times_mean_free_path_along_best_axis_1e-16_ohm_m2": 11.4, "resistivity_times_mean_free_path_along_worst_axis_1e-16_ohm_m2": 13.4}, "structure": {"cell": {"a": 4.135, "c": 4.347}, "sites": [["Sc", "1a", 0, 0, 0], ["Ti", "2e", 0, 0.5, 0.5], ["Al", "1c", 0.5, 0.5, 0], ["N", "1b", 0, 0, 0.5]], "relaxed_in": "r²SCAN", "starting_structure": "a calculated one from the Alexandria database"}, "ground_state": {"method": "r²SCAN", "program": "dft", "energy_above_hull_meV_per_atom": 72, "magnetic_order": "none"}, "notes_on_the_results": {"notes": ["The plasma frequency is 3.33 eV in the ab plane and 3.88 along c, with a root mean square of 3.52. On their own k-mesh, these sums have 0.79 states per eV and atom at the Fermi level.", "The resistivity times λ is 13.4 × 10⁻¹⁶ Ω m² in the ab plane and 11.4 along c, with a harmonic mean of 12.7."]}, "run_times": {"this_property": ["r²SCAN single point with band energies, 3 runs (5 atoms, 588 k-points): from 9 s (bands at 105 k-points) to 12 s (bands at 320 k-points) on 4 vCPUs (AMD EPYC), summing to 31 s.", "BoltzTraP2, band interpolation and Boltzmann transport, 2 runs (5 atoms, 4 bands): 4 s (105 irreducible k-points) and 4 s (252 irreducible k-points) on 4 vCPUs (AMD EPYC).", "Together these used 2.6 vCPU-minutes."]}}